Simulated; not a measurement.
{"material": "amorphous As₂₆Se₄₆Te₂₈", "nominal_atomic_percent": {"As": 26.0, "Se": 46.0, "Te": 28.0}, "how_its_cells_were_made": "A learned potential (a NEP) cooled 6 melts of about 100 atoms (starting temperature 1200 K) at 0.7 K/ps, under 0.3 GPa, and another, PET-MAD, annealed them. VASP, in r²SCAN+rVV10 without spin, then relaxed each glass's atoms and volume at 0 K. The melts were cooled under a load, which was chosen to bring six trial glasses near their measured densities. So fast a quench leaves more disorder than a real glass has, and the composition may really crystallise or unmix.", "cell": "Number 1 of 6. One cell's values scatter about the glass's.", "atoms_in_the_cell": {"As": 26, "Se": 46, "Te": 28}, "structure": {"method": "A learned potential's quench, last relaxed in r²SCAN+rVV10 by our DFT code.", "cubic_cell_side_angstrom": 14.669, "positions_angstrom": {"As": [[11.65, 4.01, 14.02], [4.2, 11.52, 11.14], [11.86, 7.25, 5.49], [3.29, 8.32, 6.28], [0.38, 5.07, 8.76], [8.49, 13.93, 7.08], [11.84, 12.7, 9.96], [12.34, 10.76, 5.55], [3.24, 11.54, 7.74], [5.78, 4.86, 13.19], [0.35, 2.7, 13.2], [5.63, 8.61, 3.11], [12.18, 7.06, 9.1], [5.05, 0.07, 4.92], [7.57, 12.88, 13.56], [6.38, 1.54, 13.44], [13.17, 3.25, 4.98], [12.72, 9.6, 11.26], [8.63, 1.12, 2.19], [3.27, 2.2, 2.71], [8.57, 0.44, 12.97], [9.5, 3.75, 5.29], [9.06, 12.54, 2.27], [8.33, 6.93, 13.69], [0.19, 13.4, 11.58], [11.48, 9.3, 2.53]], "Se": [[13.73, 11.2, 9.74], [10.81, 8.89, 9.94], [8.74, 9.28, 13.68], [9.28, 11.7, 7.56], [7.37, 3.64, 14.48], [7.98, 9.16, 3.11], [8.08, 11.31, 4.08], [13.18, 7.97, 3.59], [10.07, 14.35, 3.53], [11.56, 5.03, 11.81], [10.82, 4.27, 7.27], [14.01, 7.59, 10.54], [3.89, 4.35, 1.71], [13.62, 12.68, 13.52], [14.55, 4.8, 3.7], [9.99, 0.84, 0.16], [8.52, 5.92, 5.03], [13.46, 5.48, 0.01], [1.47, 0.61, 12.69], [12.87, 9.46, 0.56], [7.09, 13.99, 1.83], [3.76, 13.8, 10.3], [0.46, 2.94, 0.98], [13.91, 1.14, 4.08], [1.21, 3.31, 7.35], [5.35, 2.25, 3.97], [13.15, 14.66, 10.39], [2.27, 6.38, 9.38], [2.86, 11.48, 13.16], [6.01, 6.96, 14.39], [2.82, 10.16, 9.67], [3.94, 0.48, 1.13], [12.07, 11.55, 3.23], [11.46, 12.66, 6.71], [6.4, 2.24, 11.14], [6.51, 13.75, 8.49], [2.34, 7.26, 4.33], [5.22, 9.54, 5.34], [11.29, 3.81, 3.58], [5.36, 13.51, 13.03], [12.75, 1.91, 13.29], [8.44, 12.14, 11.34], [2.62, 0.08, 5.08], [13.47, 7.83, 7.18], [3.64, 4.03, 14.05], [10.47, 9.22, 5.69]], "Te": [[6.66, 10.57, 8.57], [1.71, 13.96, 1.19], [7.27, 9.82, 11.46], [9.72, 6.29, 1.25], [0.94, 9.81, 12.86], [4.27, 4.73, 8.88], [1.95, 12.74, 3.7], [9.6, 0.7, 9.04], [4.9, 10.5, 1.49], [2.26, 9.79, 1.84], [11.7, 1.91, 7.83], [8.69, 5.46, 9.22], [2.25, 7.42, 12.89], [11.25, 12.14, 12.55], [1.49, 10.24, 6.28], [5.12, 1.01, 7.48], [1.86, 13.6, 8.62], [2.28, 7.21, 1.02], [2.13, 4.68, 4.86], [3.61, 2.75, 10.74], [6.81, 3.16, 7.67], [6.63, 6.9, 10.51], [13.19, 1.33, 1.62], [0.73, 2.76, 10.0], [6.48, 7.89, 7.86], [9.37, 3.74, 11.22], [7.61, 5.12, 2.75], [11.95, 7.52, 13.84]]}}, "density": {"method": "The volume that VASP's r²SCAN+rVV10 gave after the learned potential's quench.", "known_error": "It was about 4% under the measured density in 32 chalcogenide glasses and films.", "g_per_cm3": 4.82}, "thermal_conductivity": {"method": "Calculated by the harmonic theory of Allen and Feldman, in r²SCAN+rVV10 without spin, by our plane-wave PAW DFT code. That relaxed the cell's atoms again at its volume, to 0.003 eV/Å, and found its force constants by perturbation theory, at 300 eV and Γ. They were interpolated to 4×4×4 wavevectors. The long-ranged forces of the Born charges are left out in this cell, where the filled and empty levels at that k-point, which may be a defect's, lie within 0.5 eV, and the levels there are smeared by 0.05 eV. A mode's diffusivity sums its couplings to the others by the heat flux, and we gave that sum's delta function a Gaussian's standard deviation of 0.32 meV, which is four spacings of the lower half of the modes. The modes have Bose–Einstein statistics, and the structure is frozen at every temperature. Anharmonicity, the long free paths of sound waves, any electrons' heat and a film's interfaces are left out.", "known_error": "It usually reads low, and it failed its check on changes. For about 35 chalcogenide glasses and films at room temperature, it gave a median of about 0.75 of the measured value, and 0.6 to 1.15 for eight in ten. Most bulk selenides read about 0.7, as did Ge₂Sb₂Te₅, the best-measured film, while one laboratory's films and two Te-rich glasses mostly read high. It followed the changes among bulk Ge–Ga–Se glasses, but among like tellurides it did worse than assuming none. Other temperatures are unchecked, and many such glasses soften or crystallise below 600 K.", "cautions": ["Some of these results are doubtful; see the notes after them."], "at_300_k_w_per_m_k": 0.133, "along_x_y_and_z_at_300_k_w_per_m_k": [0.114, 0.138, 0.145], "by_temperature_w_per_m_k": {"100 K": 0.124, "150 K": 0.129, "200 K": 0.131, "250 K": 0.132, "300 K": 0.133, "400 K": 0.133, "500 K": 0.133, "600 K": 0.134}, "notes_on_the_results": {"cautions": ["In this cell, some interpolated modes away from Γ are imaginary, and are left out."]}}, "run_times": ["r²SCAN+rVV10 relaxation, perturbation theory and Allen–Feldman sums in our DFT code (100 atoms): 991 s on 16 vCPUs (AMD EPYC)."]}